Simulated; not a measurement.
{"material": "ZnO with Cd on 33.3% of the cation sites, stress-free", "wanted": "its permittivity, stiffness and piezoelectric constants", "series": ["ZnO with 16 X on cation sites, in a cell of 48 formula units, stress-free: the element X changes", "ZnO with n Cd on cation sites, in a cell of 48 formula units, stress-free: the number n changes"], "method": "Plane-wave PAW DFT in our DFT code, at 0 K, in a neutral periodic cell of 48 formula units, Zn32Cd16O48, with a smooth cutoff centred at 570 eV (510 in HSE06). Structures were searched with the learned potential PET-MAD, and relaxed on the forces of r²SCAN+rVV10. The cations are in one fixed quasi-random arrangement. The cell's a and c are relaxed, and it keeps its hexagonal shape. Values in r²SCAN, PBEsol, LDA and HSE06 are each relaxed again in that functional, on its own lattice. Gaps are between the last filled and the first empty level on four k-points that include Γ, after a search for lower electronic states. Optical permittivities and Born charges are by perturbation theory, on k-points that our DFT code refines. The ions' harmonic response, the stiffness and the Berry phases are by finite differences on a shifted 2×2×2 k-mesh, and in HSE06 on those four points.", "definitions": "Permittivities are relative and at fixed strain, stiffnesses are at fixed field, and piezoelectric constants are the proper ones. All are those of one domain, with no part from moving walls, hopping defects or a change of phase. Axis 3 is c, from a cation to the anion that it bonds along c, and the tensors are averaged about it. d33f = e33/C33 and e31f = e31 − e33·C13/C33 are a clamped film's, kt² = e33²/(e33² + ε₀·ε33·C33), and the sound speed is the longitudinal one at open circuit. The effective polar frequency is that at which one vibration with all the Born charges' strength would give the ions' part of the permittivity. The shifts are means along axis 3, for a field or a strain along it, and linearity is tested only there. Coordinations are Hoppe's effective ones.", "known_errors": ["Mean errors of r²SCAN+rVV10 against measurements at room temperature, with marks that were set beforehand: undoped wurtzites' stiffness, 5% on 15 values (mark 10%); undoped wurtzites' piezoelectric constants, 17% on 6 values (mark 20%); undoped wurtzites' static permittivity, 8% on 5 values (mark 15%); d33 in wurtzite alloys other than AlScN, 57% on 4 values (mark 30%), which misses; their gain in d33, 37% on 6 changes with doping (mark 50%); wurtzites' optical permittivity, 12% on 11 values (mark 10%) and 37% on 5 changes with doping (mark 50%), which misses.", "For ZnO and its alloys alone, the sizes were off by these amounts: static permittivity +12 to +18% (2 values); constants e +9 to +43% (3 values); constants d +71 to +122% (2 values); stiffness −19 to +14% (5 values); optical permittivity +13 to +20% (7 values).", "Most alloys' measured values are films' or resonators', and laboratories differ by up to about half, so that error may not all be the method's. Strained films, GaN's piezoelectric constants and hosts other than AlN, GaN and ZnO weren't checked against measurements.", "Against denser k-meshes, in three alloys, the semilocal permittivities, stiffnesses and e33 moved by 0.2% at most, and the shears' e by under 2%.", "In 8 polar cells VASP, along our DFT code's patterns of shifts, differed on average by 12.6% in the ions' part of ε33, 1.2% in e33 and 0.3% in C33.", "In 12 nitride alloys, the standard deviation between two or three quasi-random arrangements was 0 to 8% in e33, 1 to 12% in d33f and 0 to 5% in ε33."], "phases": {"wurtzite": {"static_permittivity_33": {"r²SCAN+rVV10": 10.9, "r²SCAN": 10.98, "HSE06": 9.85}, "static_permittivity_11": {"r²SCAN+rVV10": 10.07, "r²SCAN": 10.08, "HSE06": 8.82}, "optical_permittivity_33": {"r²SCAN+rVV10": 5.3, "r²SCAN": 5.2, "HSE06": 4.11}, "optical_permittivity_11": {"r²SCAN+rVV10": 5.33, "r²SCAN": 5.2, "HSE06": 4.05}, "e33_C_per_m2": {"r²SCAN+rVV10": 1.48, "r²SCAN": 1.41, "HSE06": 1.26}, "e31_C_per_m2": {"r²SCAN+rVV10": -0.68, "r²SCAN": -0.64, "HSE06": -0.57}, "e15_C_per_m2": {"r²SCAN+rVV10": -0.55, "r²SCAN": -0.52, "HSE06": -0.45}, "d33_pm_per_V": {"r²SCAN+rVV10": 21.4, "r²SCAN": 19.2, "HSE06": 14.9}, "d31_pm_per_V": {"r²SCAN+rVV10": -10.2, "r²SCAN": -9.1, "HSE06": -7.0}, "d15_pm_per_V": {"r²SCAN+rVV10": -20.1, "r²SCAN": -17.8, "HSE06": -13.2}, "d33f_pm_per_V": {"r²SCAN+rVV10": 8.48, "r²SCAN": 8.09, "HSE06": 7.12}, "e31f_C_per_m2": {"r²SCAN+rVV10": -1.62, "r²SCAN": -1.5, "HSE06": -1.27}, "thickness_coupling_kt2_percent": {"r²SCAN+rVV10": 11.5, "r²SCAN": 10.5, "HSE06": 9.3}, "C33_GPa": {"r²SCAN+rVV10": 174, "r²SCAN": 174, "HSE06": 177}, "C11_GPa": {"r²SCAN+rVV10": 178, "r²SCAN": 177, "HSE06": 181}, "C12_GPa": {"r²SCAN+rVV10": 122, "r²SCAN": 117, "HSE06": 111}, "C13_GPa": {"r²SCAN+rVV10": 111, "r²SCAN": 106, "HSE06": 99}, "C44_GPa": {"r²SCAN+rVV10": 28, "r²SCAN": 29, "HSE06": 34}, "sound_speed_along_c_km_per_s": {"r²SCAN+rVV10": 5.64, "r²SCAN": 5.62, "HSE06": 5.66}, "gap_eV": {"r²SCAN+rVV10": 0.64, "r²SCAN": 0.69, "PBEsol": 0.21, "LDA": 0.24, "HSE06": 1.85}, "lattice_constants_A": {"r²SCAN+rVV10": [3.349, 5.346], "r²SCAN": [3.361, 5.365], "PBEsol": [3.35, 5.369], "LDA": [3.307, 5.306], "HSE06": [3.371, 5.381]}, "no_value": {"PBEsol": "Its gap is under 0.3 eV, so no response was calculated.", "LDA": "Its gap is under 0.3 eV, so no response was calculated."}, "what_explains_them_in_r²SCAN+rVV10": {"c_over_a": 1.596, "mean_u": 0.3826, "least_and_most_buckling_of_a_column_A": [0.46, 0.72], "volume_per_cation_site_A3": 25.97, "density_g_per_cm3": 6.206, "by_element": {"Zn": {"coordination": 4.0, "bond_A": 1.975, "bader_charge_e": 1.29, "born_charge_11_33_e": [2.16, 2.18], "shift_against_O_pm_per_MV_per_cm": 0.32, "shift_against_O_pm_per_percent_of_strain": 1.22}, "Cd": {"coordination": 4.0, "bond_A": 2.177, "bader_charge_e": 1.21, "born_charge_11_33_e": [2.24, 2.28], "shift_against_O_pm_per_MV_per_cm": 0.43, "shift_against_O_pm_per_percent_of_strain": 2.22}, "O": {"coordination": 3.8, "bond_A": 2.019, "bader_charge_e": -1.26, "born_charge_11_33_e": [-2.19, -2.21]}}, "largest_shear_stress_that_the_held_shape_leaves_GPa": 0.2, "effective_polar_frequency_11_33_per_cm": [380, 354], "ions'_part_of_the_permittivity_33": {"linear": 5.6, "between fields of ±1 MV/cm": 5.59}, "with_the_ions_clamped": {"e33_C_per_m2": -0.66, "C33_GPa": 272}, "ions'_part_of_e33_C_per_m2": {"linear": 2.14, "between strains of ±0.5%": 2.14}}}}, "changes": {"from": "ZnO, stress-free", "the wurtzite phase's static permittivity along c": {"r²SCAN+rVV10": 1.38, "r²SCAN": 1.33, "HSE06": 0.81, "methods_agree_on_the_sign": "yes"}, "the wurtzite phase's e33, in C/m²": {"r²SCAN+rVV10": 0.15, "r²SCAN": 0.15, "HSE06": 0.1, "methods_agree_on_the_sign": "yes"}, "the wurtzite phase's d33 with its plane clamped, in pm/V": {"r²SCAN+rVV10": 2.53, "r²SCAN": 2.38, "HSE06": 1.82, "methods_agree_on_the_sign": "yes"}, "the wurtzite phase's thickness coupling kt², in %": {"r²SCAN+rVV10": 2.9, "r²SCAN": 2.7, "HSE06": 2.2, "methods_agree_on_the_sign": "yes"}, "the wurtzite phase's C33, in GPa": {"r²SCAN+rVV10": -49, "r²SCAN": -47, "HSE06": -42, "methods_agree_on_the_sign": "yes"}}, "r²SCAN+rVV10_structure_of_the_wurtzite_phase": {"cell_A": [[10.048, 0.0, 0.0], [0.0, 11.603, 0.0], [0.0, 0.0, 10.692]], "fractional_positions": {"Zn": "0.9975 0.0118 0.9992; 0.1635 0.2444 0.0004; 0.9967 0.1610 0.2499; 0.9925 0.0095 0.5024; 0.1546 0.2506 0.5014; 0.9939 0.1677 0.7520; 0.1585 0.4123 0.7519; 0.9953 0.6731 0.2623; 0.1584 0.9276 0.2516; 0.9913 0.4984 0.5121; 0.9925 0.6664 0.7402; 0.1569 0.9217 0.7496; 0.3309 0.1685 0.2577; 0.5063 0.4096 0.2524; 0.5096 0.2486 0.4905; 0.3335 0.4938 0.0018; 0.5039 0.7440 0.9924; 0.5070 0.9211 0.2574; 0.5128 0.7522 0.5054; 0.5075 0.9144 0.7428; 0.8320 0.2461 0.9956; 0.6724 0.1629 0.2585; 0.6747 0.9998 0.5015; 0.8334 0.2476 0.5046; 0.6742 0.1613 0.7418; 0.8325 0.4118 0.7470; 0.6639 0.4994 0.9941; 0.8392 0.9233 0.2598; 0.6747 0.5017 0.5043; 0.8318 0.7540 0.5038; 0.6753 0.6688 0.7465; 0.8384 0.9201 0.7421", "Cd": "0.1607 0.4096 0.2475; 0.9954 0.4916 0.9894; 0.1567 0.7559 0.0041; 0.1626 0.7554 0.4943; 0.3373 0.9930 0.0101; 0.5052 0.2522 0.0095; 0.3384 0.0038 0.4920; 0.3297 0.1645 0.7428; 0.5064 0.4137 0.7430; 0.3391 0.6696 0.2385; 0.3351 0.4943 0.4930; 0.3323 0.6718 0.7548; 0.6679 0.9977 0.0031; 0.8319 0.4102 0.2541; 0.8293 0.7562 0.9992; 0.6669 0.6674 0.2519", "O": "0.9962 0.0019 0.1853; 0.1637 0.2301 0.1863; 0.9940 0.1696 0.4358; 0.1456 0.4129 0.4506; 0.9986 0.0078 0.6867; 0.1477 0.2534 0.6859; 0.9983 0.1731 0.9376; 0.1799 0.4047 0.9394; 0.9960 0.5187 0.1919; 0.1528 0.7625 0.2112; 0.9824 0.6574 0.4465; 0.1482 0.9337 0.4340; 0.9963 0.4987 0.6988; 0.1497 0.7590 0.6993; 0.9950 0.6640 0.9215; 0.1519 0.9307 0.9332; 0.3356 0.0008 0.2182; 0.5035 0.2420 0.2147; 0.3297 0.1892 0.4432; 0.5227 0.4122 0.4379; 0.3332 0.9802 0.6964; 0.5157 0.2374 0.6744; 0.3253 0.1694 0.9462; 0.4985 0.4270 0.9444; 0.3469 0.4871 0.1891; 0.5071 0.7720 0.1744; 0.3520 0.6765 0.4451; 0.5204 0.9115 0.4409; 0.3169 0.4928 0.6962; 0.5161 0.7520 0.6888; 0.3381 0.6592 0.9630; 0.5023 0.9009 0.9260; 0.6720 0.0007 0.2073; 0.8327 0.2335 0.1819; 0.6739 0.1628 0.4434; 0.8328 0.4115 0.4576; 0.6706 0.9978 0.6876; 0.8340 0.2491 0.6893; 0.6762 0.1697 0.9250; 0.8137 0.4050 0.9329; 0.6559 0.4932 0.1783; 0.8447 0.7639 0.2023; 0.6722 0.6651 0.4554; 0.8371 0.9173 0.4457; 0.6843 0.5083 0.6878; 0.8337 0.7563 0.6896; 0.6586 0.6584 0.9318; 0.8491 0.9287 0.9246"}}, "run_times": ["one phase's search with PET-MAD, and its r²SCAN+rVV10 relaxations in our DFT code, 2 runs (96 atoms): 128 to 179 s each on 8 vCPUs (AMD EPYC).", "r²SCAN+rVV10 relaxations and responses to fields and strains, for 1 phase, in our DFT code (96 atoms): 117 s on one H200.", "the phases relaxed again in r²SCAN, in our DFT code, with steps from PET-MAD (96 atoms): 34 s on 8 vCPUs (AMD EPYC).", "r²SCAN relaxations and responses to fields and strains, for 1 phase, in our DFT code (96 atoms): 74 s on one H200.", "the phases relaxed again in PBEsol, in our DFT code, with steps from PET-MAD (96 atoms): 28 s on 8 vCPUs (AMD EPYC).", "PBEsol relaxations and responses to fields and strains, for 1 phase, in our DFT code (96 atoms): 8 s on one H200.", "the phases relaxed again in LDA, in our DFT code, with steps from PET-MAD (96 atoms): 39 s on 8 vCPUs (AMD EPYC).", "LDA relaxations and responses to fields and strains, for 1 phase, in our DFT code (96 atoms): 8 s on one H200.", "HSE06 relaxations and responses to fields and strains, for 1 phase, in our DFT code (96 atoms): 219 s on one H200."]}